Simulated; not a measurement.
{"formula": "Sc2Co17", "space_group": "R-3m", "property": "magnetocrystalline anisotropy and orbital moments", "method": {"name": "r²SCAN with spin–orbit coupling, in the projected form, by second variation, summed by tetrahedra, without the spins' canting", "program": "dft", "known_error": "On 20 ferromagnetic metals in our tests, given their measured structures and orders, it had the measured easy direction for 16 and the anisotropy constant within a factor of two for 10, but another order can reverse its sign. r²SCAN has no unique form for spins that can tilt. On 60 random magnets with small cells, in the DFT code but with smearing, older PAW data and coarser k-meshes, the spin–orbit part in its multicollinear form, which we trust less, differed from the projected form's by a median of 21%, and had the other sign for 6."}, "notes": ["The anisotropy is for 0 K, and includes the dipolar energy. We haven't tested the orbital moments against measurements.", "An element's sites are numbered as they come in the structure.", "The remaining notes are on the crystal's structure and ground state.", "r²SCAN puts the magnetic metals Cr, Fe and Co too low in energy beside many of their compounds, so one that has been made can seem unstable, most of all where that element is among its competing phases.", "r²SCAN can give a metal moments that are too large, or that the real one lacks, and can choose the wrong order."], "structure": {"cell": {"a": 8.118, "c": 12.052}, "sites": [["Sc", "6c", 0, 0, 0.343], ["Co", "6c", 0, 0, 0.0944], ["Co", "9d", 0.5, 0, 0.5], ["Co", "18f", 0.3003, 0, 0], ["Co", "18h", 0.1663, 0.8337, 0.4881]], "relaxed_in": "r²SCAN", "starting_structure": "a guess, made by putting other elements into another crystal's structure, and relaxing or resizing it with learned potentials"}, "values": {"anisotropy_constant_MJ_per_m3": -0.1, "anisotropy_energy_meV_per_magnetic_atom": -0.0088, "easy_plane_at_right_angles_to": "c", "direction_is_clear_of_the_k_point_error": true, "field_that_turns_it_out_of_the_plane_T": 0.18, "spin_magnetisation_T": 1.45, "orbital_moments_μB": {"spins along c": {"Sc": -0.026, "Co1": 0.057, "Co2": 0.073, "Co3": 0.085, "Co4": 0.084}, "spins along a": {"Sc": -0.025, "Co1": 0.095, "Co2": 0.072, "Co3": 0.081, "Co4": 0.085}}}, "ground_state": {"method": "r²SCAN", "program": "dft", "energy_above_hull_meV_per_atom": 14, "magnetic_order": "ferromagnetic"}, "notes_on_the_results": {"notes": ["Spin–orbit coupling is added to the collinear state by second variation. In r²SCAN the spin moments within atomic spheres are Sc −0.41, Co1 1.95, Co2 1.88, Co3 1.89, Co4 1.89 μB. The magnetic atoms are taken to be those of Co1, Co2, Co3 and Co4.", "The spins lie in the plane at right angles to c. Along c they cost 0.0088 meV per magnetic atom more, so K = −0.104 MJ/m³, to within about 0.018 from the k-points and how they are summed.", "In meV per magnetic atom, the energy along a less that along c is made of −0.0130 from spin–orbit coupling in second variation with smearing, −0.0004 from removing the smearing and +0.0046 from the dipolar fields between the atoms (without a sample's shape). Half the change in each element's spin–orbit energy is Sc −0.0005, Co −0.0121. That splits what two elements cause together equally between them, and would add up to the first part if second order were exact.", "Orbital moments are means over a site's atoms, projected on orthogonalised (Löwdin) atomic orbitals, in second variation, and positive where parallel to the atom's spin.", "As a magnet it has no easy axis, and so no magnetic hardness.", "The dipolar part is summed over the spin density of the run without spin–orbit coupling. It leaves out each atom's field on itself, taking an atom to be all the points that lie nearest to it. With touching spheres as the atoms, it would be +0.0049 meV per magnetic atom, in place of +0.0046.", "In its projected form, r²SCAN sees the spin density only along the direction that is being tested, so a tilt of the spins away from that direction has no exchange field. Symmetry lets the spins cant when they lie along some of these directions. The projected form leaves out the energy of that canting, which can exceed the whole anisotropy, and reverse its sign.", "The finest k-mesh has 1,400 points. The directions' energies are summed on it by tetrahedra, which have no smearing but converge more slowly with the k-mesh. The density, the spin and orbital moments and the elements' shares have a Gaussian smearing of 0.1 eV. The PAW data and the cutoff, of 561 eV, are the defaults of the DFT code."]}, "run_times": {"this_property": ["r²SCAN single point (19 atoms, 175 k-points, spin-polarised): 1.9 min on 8 vCPUs (Intel Xeon).", "NumPy and SciPy, dipolar sum over the spin density: 22 s on 8 vCPUs (Intel Xeon).", "r²SCAN single point with force-theorem magnetic anisotropy, continued from the converged state (19 atoms, 175 k-points, 1,400-point k-mesh for the non-self-consistent bands, spin-polarised): 19 min on 8 vCPUs (Intel Xeon).", "Together these used 2.8 vCPU-hours."]}}